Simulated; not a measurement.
{"formula": "ZrFeP", "space_group": "Pnma", "property": "electric field gradients and quadrupole couplings", "method": {"name": "r²SCAN", "program": "dft", "known_error": "In our tests on 74 crystals, none a known magnet or with a U, 83 quadrupole couplings lay typically 10% from the measured ones, but small ones can be far off, and in four salts with nearly degenerate d orbitals Fe's Mössbauer splittings were mostly 1.6 to 3 times too large."}, "notes": ["The gradients are for atoms at rest. Vzz is the tensor's principal value of largest size. A coupling is the size of eQVzz/h, for the isotope's tabulated quadrupole moment Q (Stone, IAEA, INDC(NDS)-0833, 2021).", "The gradients are those of the magnetic state, whose order, uneven filling of the orbitals or slight distortion can give a site a gradient or an asymmetry that the structure's symmetry forbids. Where it makes a site's atoms differ, the largest is given. An NQR line leaves out the hyperfine field of that order, which would split it.", "The remaining notes are on the crystal's structure and ground state.", "r²SCAN puts the magnetic metals Cr, Fe and Co too low in energy beside many of their compounds, so one that has been made can seem unstable, most of all where that element is among its competing phases.", "r²SCAN can give a metal moments that are too large, or that the real one lacks, and can choose the wrong order."], "caution": "Some of these results are doubtful; see the notes after them.", "values": {"sites": {"Zr": {"Vzz_1e21_V_per_m2": -1.83, "asymmetry": 0.33, "Vzz_axis": "at 83° to its shortest bond (to P)", "isotope": "91Zr", "quadrupole_coupling_size_MHz": 7.8, "highest_NQR_line_MHz": 2.29}, "Fe": {"Vzz_1e21_V_per_m2": -0.57, "asymmetry": 0.78}, "P": {"Vzz_1e21_V_per_m2": 2.88, "asymmetry": 0.02}}}, "structure": {"cell": {"a": 6.413, "b": 3.598, "c": 7.571}, "sites": [["Zr", "4c", 0.0304, 0.25, 0.173], ["Fe", "4c", 0.1326, 0.25, 0.5625], ["P", "4c", 0.2699, 0.25, 0.8754]], "relaxed_in": "r²SCAN", "starting_structure": "a calculated one from the Materials Project"}, "ground_state": {"method": "r²SCAN", "program": "dft", "energy_above_hull_meV_per_atom": 22, "magnetic_order": "antiferromagnetic"}, "notes_on_the_results": {"notes": ["At Fe and P, a coarser mesh of k-points may change the gradient by up to a quarter, or by 0.04 × 10²¹ V/m² where it is small."]}, "run_times": {"this_property": ["r²SCAN single point with electric field gradients, 2 runs (12 atoms, spin-polarised): 27 s (500 k-points) and 72 s (1,008 k-points) on 16 vCPUs (AMD EPYC)."]}}